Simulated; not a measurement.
{"formula": "ScHf2Cu4Si4", "space_group": "Immm", "property": "Bader charges", "method": {"name": "r²SCAN, with Bader's analysis of the density", "program": "our DFT code", "known_error": "In our tests on over 100 crystals, our DFT code's and VASP's mean charges of an element differed by 0.01 e in the median, and by about 0.3 e at most, in perchlorates, where our DFT code's match a calculation with all the electrons."}, "notes": ["Sites are numbered by element in the order of the structure's list, and are given only where an element's atoms differ by 0.05 e or more.", "A Bader charge is not an oxidation state: in a salt it's usually smaller, and in an alloy it also counts how the atoms share the space.", "Our own script averages the atoms' charges, and gives any maximum of the density on a bond between two like atoms of a non-metal or metalloid to those atoms.", "Electrons between the atoms, as in an electride, count as an atom's unless the density has a maximum there.", "The values leave out spin–orbit coupling."], "structure": {"cell": {"a": 3.907, "b": 6.377, "c": 12.954}, "sites": [["Sc", "2a", 0, 0, 0], ["Hf", "4j", 0.5, 0, 0.3762], ["Cu", "8l", 0, 0.3063, 0.3285], ["Si", "4h", 0, 0.1899, 0.5], ["Si", "4i", 0, 0, 0.2162]], "relaxed_in": "r²SCAN", "starting_structure": "a calculated one from the Open Quantum Materials Database"}, "values": {"mean_charges_e": {"Sc": 1.53, "Hf": 1.6, "Cu": -0.41, "Si": -0.77}, "charges_of_unlike_sites_e": {"Si1": -1.05, "Si2": -0.5}, "mean_basin_volumes_Å3": {"Sc": 11.2, "Hf": 13.6, "Cu": 13.2, "Si": 17.5}}, "ground_state": {"method": "r²SCAN", "program": "our DFT code", "energy_above_hull_meV_per_atom": 13, "magnetic_order": "none"}, "run_times": {"this_property": ["Our DFT code, r²SCAN single point with Bader charges (11 atoms, 648 k-points): 10 s on 16 vCPUs (AMD EPYC)."]}}